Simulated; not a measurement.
{"formula": "CaGe4O9", "space_group": "C2", "property": "surface energy and band edges", "of": {"face": "(1 1 0)", "terminations": ["half a plane of O, with 2 O at 1.01 Å beneath it as cut", "half a plane of O, with O at 0.15 Å and Ca at 0.59 Å beneath it as cut"]}, "method": {"name": "r²SCAN on a slab", "program": "dft"}, "notes": ["The cut leaves half of one plane on each side, and a face that ends in a whole plane can have very different values.", "The slab's two sides differ, so its energy and stress are their means, and any pair of numbers is in the order of the terminations.", "The slab is bare and stoichiometric. A learned potential (PET-OMat) chose its cut.", "The remaining notes are on the crystal's structure and ground state.", "The gap in r²SCAN is typically 20 to 30% too narrow, by our tests."], "caution": "Some of these results are doubtful; see the notes after them.", "structure": {"cell": {"a": 7.208, "b": 11.119, "c": 4.715, "beta": 116.13}, "sites": [["Ca", "2a", 0, 0, 0], ["Ge", "2a", 0, 0.6865, 0], ["Ge", "2b", 0, 0.5105, 0.5], ["Ge", "4c", 0.2249, 0.286, 0.3173], ["O", "2a", 0, 0.2295, 0], ["O", "4c", 0.1051, 0.8168, 0.8467], ["O", "4c", 0.1441, 0.5718, 0.8755], ["O", "4c", 0.2017, 0.4211, 0.4918], ["O", "4c", 0.2218, 0.6731, 0.4023]], "relaxed_in": "r²SCAN", "starting_structure": "a calculated one from the Open Quantum Materials Database", "slab": {"atoms": 84, "thickness_A": 16.8, "surface_cell": {"a": 6.63, "b": 9.43, "gamma": 103.9}}}, "values": {"mean_surface_energy_J_per_m2": null, "ionisation_energy_eV": null, "electron_affinity_eV": null}, "ground_state": {"method": "r²SCAN", "program": "dft", "energy_above_hull_meV_per_atom": 27, "magnetic_order": "none"}, "notes_on_the_results": {"notes": ["As cut, the slab has an electric field inside, from a polar cut or from charge that passes between its sides, and it wasn't relaxed. Another termination of this face needn't have one. Such a field tilts a slab's levels, and makes its energy depend on its thickness. So its figures are unreliable, and none is given as a value.", "The cut breaks 9.9 Ca–O (2.39 to 2.57 Å) and 6.6 Ge–O (1.74 to 1.92 Å) bonds per nm², besides 1.6 Ca–O (3.27 Å) contacts, for the two new faces together."], "on_the_method": {"known_error": "None applies, since it gives no value."}}, "run_times": {"this_property": ["The learned potential PET-OMat, first guess at the structure, which DFT may not use (14 atoms): 8 s on 4 vCPUs (Intel Xeon).", "The learned potential PET-OMat, screening and relaxations of candidate slabs, 5 runs (at most 128 atoms): from 1.8 min (1 face) to 11 min (12 faces) on 16 vCPUs, summing to 21 min.", "r²SCAN relaxation in a fixed cell, 6 runs (cell with vacuum): from 44 s (42 atoms, 9 k-points, 6 steps) to 97 s (42 atoms, 9 k-points, 13 steps) on 16 vCPUs (AMD EPYC), summing to 6.7 min.", "r²SCAN single point, 22 runs: from 19 s (56 atoms, 6 k-points, cell with vacuum) to 6.8 min (84 atoms, 54 k-points, cell with vacuum) on 16 vCPUs (AMD EPYC), summing to 32 min.", "r²SCAN single point, 7 runs: from 9 s (14 atoms, 80 k-points) to 89 s (42 atoms, 4 k-points, cell with vacuum) on 4 vCPUs (AMD EPYC), summing to 3.8 min.", "r²SCAN single point with band energies, 3 runs (cell with vacuum): from 81 s (70 atoms, 9 k-points, bands at 20 k-points) to 2.7 min (70 atoms, 16 k-points, bands at 20 k-points) on 16 vCPUs (AMD EPYC), summing to 6.0 min.", "r²SCAN single point with band energies, 2 runs (14 atoms, bands at 1 k-point): 8 s (36 k-points) and 9 s (45 k-points) on 4 vCPUs (AMD EPYC).", "HSE06 single point with band energies (14 atoms, 36 k-points, bands at 3 k-points): 29 s on 16 vCPUs (AMD EPYC).", "HSE06 single point, 3 runs (cell with vacuum): from 7.4 min (42 atoms, 4 k-points) to 27 min (56 atoms, 6 k-points) on 16 vCPUs (AMD EPYC), summing to 44 min.", "Together these used 30 vCPU-hours.", "These runs were for 7 cuts of its faces together."]}}